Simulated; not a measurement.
{"formula": "Sr2Pd6AuGe", "space_group": "C2/m", "property": "optical response and colour of a metal", "method": {"name": "r²SCAN", "program": "dft", "known_error": "In our tests on 21 metals, its reflectance near 633 nm missed the measured one by 4 percentage points in the median, but by 19 to 28 in copper, TiN and AuAl₂, and in an earlier test by 38 in VN."}, "notes": ["The spectrum is that of independent particles, without local fields or spin–orbit coupling. The free electrons' damping isn't calculated, but taken as 0.1 eV. The transitions between bands are smeared by 0.1 eV, and their lifetimes, which would smooth peaks and dips, are left out.", "A reflectance is a flat surface's at normal incidence, and the colour is that of its mirror reflection in daylight. They and ε are means over polarisations. The film is free-standing and has that mean ε, and the sunlight is AM1.5G. The sphere is far smaller than the wavelength, and a value for a range is a mean over photon energy.", "The lowest plasmon is taken as the first energy at which ε₁ rises through zero with an ε₂ under 2, or under 5 if that zero is sharp. The strongest peak of energy loss can lie far higher. Over 8 eV ε₁ often grazes zero, so the plasmon can be many eV wide, and another zero could have counted. Its energy hasn't been tested against measurement."], "structure": {"cell": {"a": 11.967, "b": 5.454, "c": 8.685, "beta": 132.12}, "sites": [["Sr", "4i", 0.2669, 0, 0.7993], ["Pd", "4i", 0.2515, 0, 0.4104], ["Pd", "8j", -0.0005, 0.2468, 0.73], ["Au", "2a", 0, 0, 0], ["Ge", "2d", 0, 0.5, 0.5]], "relaxed_in": "r²SCAN", "starting_structure": "a calculated one from the Alexandria database"}, "values": {"unscreened_plasma_energy_of_free_electrons_eV": 3.67, "least_unscreened_plasma_energy_over_polarisations_eV": 3.16, "polarisation_of_plasmon_and_onset": "in the direction in which the crystal conducts best", "lowest_plasmon_eV": 9.0, "interband_onset_eV": null, "reflectance_percent": {"450 nm": 52, "550 nm": 56, "633 nm": 53, "650 nm": 53}, "permittivity_at_633_nm": {"ε1": 1.3, "ε2": 21}, "interband_ε2": {"0.5 eV": 38, "0.75 eV": 24, "1 eV": 18, "1.25 eV": 17, "1.5 eV": 20, "2 eV": 21, "3 eV": 10, "5 eV": 4.1}, "colour_CIELAB": {"L*": 79, "a*": -2, "b*": 3, "C*": 3}, "sunlight_absorbed_by_an_opaque_piece_percent": 46, "daylight_through_a_10_nm_film_percent": 24, "width_of_hyperbolic_range_eV": 0.0, "absorption_of_a_small_sphere_in_water_um2_per_um3": {"400 to 700 nm": 19, "700 to 1350 nm": 6.2}, "mean_interband_ε2_from_800_to_2500_nm": 22}, "ground_state": {"method": "r²SCAN", "program": "dft", "energy_above_hull_meV_per_atom": 73, "magnetic_order": "none"}, "notes_on_the_results": {"notes": ["The free electrons' plasma energy is 3.67 eV (4.2 along c, 3.6 along b and 3.2 perpendicular to the bc plane). The plasmon is given for light polarised in the direction in which the crystal conducts best. That polarisation's ε₁ first rises through zero at 1.14 eV, but with an ε₂ of 20 that is too damped to count as a plasmon. The lowest zero that is sharp, or has little loss, is the plasmon at 9.00 eV.", "Up to 8 eV, the mean ε₂ of the transitions between bands has a local peak of 22 at 1.7 eV. For light polarised in the direction in which the crystal conducts best, the ε₂ of the transitions between bands is already over 1 at 0.3 eV, the lowest energy that is looked at, so no onset is given. A clear window, in which it stays under 1 just above the plasmon, is looked for only where the plasmon lies under 5 eV.", "At 633 nm, by axis, ε is −2.9 + 23i perpendicular to the bc plane, 2.2 + 17i along b and 4.6 + 22i along c. Depending on the polarisation, the reflectance runs from 49 to 58%, a contrast of 9 points.", "The absorption of a small sphere of it in water has no strong, clear peak between 0.5 and 5 eV, but rises to 100 μm² per μm³ by 5 eV. The sphere's plasmon needs ε₁ near −3.5 and a small ε₂.", "From 5.76 eV to 7.84 eV, ε₁ is negative for one polarisation and positive for another, and that is the widest of several such stretches. But to count as hyperbolic it has to be larger in size than ε₂ in both, and no such range is 0.05 eV wide. Within that stretch it comes nearest at 6.29 eV, where ε is −0.55 + 3.0i at 5° from c and 0.48 + 2.5i nearly perpendicular to the bc plane."]}, "run_times": {"this_property": ["r²SCAN single point with independent-particle optics (10 atoms, 288 k-points, 144-point k-mesh for the optics, 183 bands, k·p interpolation between the k-points): 80 s on 16 vCPUs (Intel Xeon)."]}}